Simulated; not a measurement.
{"formula": "C6H12CoN8O8", "space_group": "P-1", "property": "orbital make-up of the electronic states", "method": {"name": "r²SCAN+rVV10, with Löwdin's projections of the states", "program": "our DFT code", "known_error": "In our tests on 61 crystals, our DFT code and VASP agreed within 0.05 eV on a centre and 1 point on a share nine times in ten, but another choice of orbitals often changes a share by 10 to 60% of itself, and typically moves a centre by 0.1 eV, or by 0.3 for an early metal's d and 0.7 for a metal's p."}, "notes": ["Our DFT code projects the states on free atoms' orbitals, made orthogonal by Löwdin's method, and our own script averages over energy, so counts and shares are approximate.", "A shell's centre is the mean energy of the middle 80% of its filled states, over all its element's atoms, and its marks are the means around their 10% and 90% points. Its count includes its share of the bonds, so a formally empty shell has one too.", "What a shell has below the lowest energy that is counted, as in the 2s bands of N, O and F, is left out, so its count can be short.", "Energies are from the valence-band top, and states are counted down to −12 eV. A shell may have gaps between its marks, so its centre is a mean and needn't be a level. Weight in a distant band can pull a mark far out, and the centre too.", "The shares of the highest filled and the lowest empty state are means over any states that are degenerate with them. Those within 0.3 eV can differ, since a flatter band nearby can outweigh that state.", "The rest of the states lies in shells that aren't named, such as most elements' outer s, or in no orbital, as between the atoms. Most metals' empty p shells aren't projected on, so their neighbours' counts and shares take in part of that weight.", "The remaining notes are on the crystal's structure and ground state.", "Without a U, the gap in r²SCAN+rVV10 of a compound with moments on an open d shell can be several times too narrow.", "r²SCAN+rVV10 can choose the wrong magnetic order, or give one to a crystal that really has none."], "structure": {"cell": {"a": 6.598, "b": 7.004, "c": 8.261, "alpha": 108.37, "beta": 89.71, "gamma": 106.28}, "sites": [["Co", "1a", 0, 0, 0], ["C", "2i", 0.128, 0.6764, 0.11], ["C", "2i", 0.1291, 0.4805, 0.1137], ["C", "2i", 0.13, 0.1963, 0.403], ["O", "2i", 0.3028, 0.5833, 0.5344], ["O", "2i", 0.3206, 0.0825, 0.997], ["O", "2i", 0.3865, 0.5402, 0.7735], ["O", "2i", 0.4424, 0.0219, 0.6878], ["N", "2i", 0.0008, 0.3041, 0.0039], ["N", "2i", 0.0475, 0.1176, 0.2641], ["N", "2i", 0.2146, 0.2602, 0.561], ["N", "2i", 0.3045, 0.4704, 0.6246], ["H", "2i", 0.234, 0.8184, 0.1985], ["H", "2i", 0.2339, 0.4662, 0.2067], ["H", "2i", 0.3585, 0.0873, 0.6378], ["H", "2i", 0.3775, 0.0628, 0.8826], ["H", "2i", 0.3882, 0.8707, 0.6288], ["H", "2i", 0.4216, 0.1989, 0.082]], "relaxed_in": "r²SCAN+rVV10", "starting_structure": "a measured one from the Crystallography Open Database"}, "values": {"filled_shells": {"Co 3d": {"electrons_per_atom": 7.2, "centre_eV": -1.84, "lower_mark_eV": -5.5, "upper_mark_eV": 0.0}, "C 2p": {"electrons_per_atom": 2.2, "centre_eV": -5.47, "lower_mark_eV": -8.8, "upper_mark_eV": -2.2}, "O 2p": {"electrons_per_atom": 4.7, "centre_eV": -4.78, "lower_mark_eV": -9.1, "upper_mark_eV": -2.2}, "N 2p": {"electrons_per_atom": 2.9, "centre_eV": -5.28, "lower_mark_eV": -9.2, "upper_mark_eV": -1.9}, "H 1s": {"electrons_per_atom": 0.4, "centre_eV": -7.48, "lower_mark_eV": -9.3, "upper_mark_eV": -4.4}}, "shares_within_0.3_eV_of_the_valence_band_top_percent": {"Co 3d": 88, "C 2p": 5, "N 2p": 3, "O 2p": 3, "the rest": 1}, "shares_within_0.3_eV_of_the_conduction_band_bottom_percent": {"Co 3d": 73, "N 2p": 10, "C 2p": 9, "O 2p": 6, "the rest": 1}, "shares_of_the_highest_filled_state_percent": {"Co 3d": 87, "N 2p": 4, "O 2p": 4, "C 2p": 4, "H 1s": 1, "the rest": 1}, "shares_of_the_lowest_empty_state_percent": {"Co 3d": 69, "N 2p": 12, "C 2p": 10, "O 2p": 7, "the rest": 2}}, "ground_state": {"method": "r²SCAN+rVV10", "program": "our DFT code", "energy_above_hull_meV_per_atom": 386, "magnetic_order": "antiferromagnetic"}, "notes_on_the_results": {"notes": ["The remaining notes are on the crystal's structure and ground state.", "Its volume ends 6% smaller than in the measured structure from which it began. The calculation leaves out thermal and zero-point expansion."]}, "run_times": {"this_property": ["Our DFT code, r²SCAN+rVV10 single point with density of states (70 atoms, 36 k-points, 294-point k-mesh for the density of states, spin-polarised): 7.2 min on 16 vCPUs (AMD EPYC)."]}}